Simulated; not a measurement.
{"formula": "ThRuAsN", "space_group": "P4/nmm", "property": "Mössbauer parameters", "of": {"nucleus": "99Ru"}, "method": {"name": "r²SCAN", "program": "dft", "known_error": "In our tests its isomer shifts missed 11 measured ones by 0.06 mm/s on average, of a range of 1.9."}, "notes": ["The parameters are for atoms at rest. Velocities are for the γ ray of 89.4 keV. The coupling is eQVzz, for the excited level's tabulated quadrupole moment Q of +231 mb (Stone, IAEA, INDC(NDS)-0833, 2021).", "The isomer shift is against Ru metal, from the density at the nucleus by a straight line that is fitted to the measured shifts of 11 sites. Four of those are complex ions, which we calculated in salts of our own choice. We haven't compared this nucleus's calculated couplings with measured ones.", "Spin–orbit coupling is left out, which can move the gradients at and beside Th. In our tests it moved some heavy elements' by next to nothing, and Bi's in Bi₂Se₃ by over half."], "structure": {"origin_choice": 2, "cell": {"a": 4.117, "c": 8.487}, "sites": [["Th", "2c", 0.25, 0.25, 0.3663], ["Ru", "2a", 0.75, 0.25, 0], ["As", "2c", 0.25, 0.25, 0.8494], ["N", "2b", 0.75, 0.25, 0.5]], "relaxed_in": "r²SCAN", "starting_structure": "a calculated one from the Alexandria database"}, "values": {"sites": {"Ru": {"isomer_shift_mm_per_s": -0.5, "quadrupole_coupling_mm_per_s": 0.34, "Vzz_1e21_V_per_m2": 4.38, "asymmetry": 0, "Vzz_axis": "along c"}}}, "ground_state": {"method": "r²SCAN", "program": "dft", "energy_above_hull_meV_per_atom": 0, "magnetic_order": "none"}, "notes_on_the_results": {"notes": ["By Löwdin's projections, Ru's d orbitals hold 7.50 electrons, and dxy + dx²−y² − (dxz + dyz)/2 − dz² is −0.23, with z along the axis of Vzz. These counts move charge from anions to cations, so they compare only between sites with like neighbours, and to about 0.03 electron. A positive imbalance makes Vzz more positive, but uneven p orbitals, which aren't counted, often outweigh it."]}, "run_times": {"this_property": ["r²SCAN single point with electric field gradients (8 atoms, 2,700 k-points): 15 s on 16 vCPUs (Intel Xeon).", "r²SCAN single point with electric field gradients (8 atoms, 1,210 k-points): 32 s on 4 vCPUs (Intel Xeon).", "r²SCAN single point (8 atoms, 576 k-points): 29 s on 4 vCPUs (Intel Xeon).", "Together these used 8.1 vCPU-minutes."]}}